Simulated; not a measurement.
{"series": "Cu adatoms on Ru(0001), with a pseudomorphic cap beneath them", "what_changes": "the cap", "about": "These values are gathered from the members' own records, and the series may have further members that aren't given here. A pair of members is compared in the methods that have both. The methods disagree on it if two put it in opposite orders, each by more than any stated margin, and it's otherwise too close to tell if one is within that margin. Signs are counted likewise. A percentage is null where the mean size is within the margin. Agreement between methods doesn't show that they're right.", "quantities": [{"quantity": "barrier for hopping, in the easiest direction, in eV", "methods_and_checks": [{"for": ["none"], "about": "Plane-wave PAW in the DFT code. Sites and paths were searched on a learned potential that was corrected to each member's first method, and were converged in every semilocal one, while any hybrid's values are single points. A barrier for hopping is the highest saddle on the lowest route that was found from the adatom's lowest site to a copy of it, less that site's energy. On flat faces, mostly of metals, r²SCAN+rVV10's barriers have a median error of 26% against 87 measurements, which misses our mark of 20%."}, {"for": ["1 Al layer", "2 Al layers", "1 Co layer", "1 Ni layer", "2 Ni layers", "1 Cu layer", "2 Cu layers", "1 Mo layer", "1 Rh layer", "2 Rh layers", "1 Pd layer", "2 Pd layers", "1 Ag layer", "1 W layer", "1 Re layer", "2 Re layers", "1 Ir layer", "2 Ir layers", "1 Pt layer", "2 Pt layers", "1 Au layer", "2 Au layers"], "about": "Plane-wave PAW in the DFT code. Sites and paths were searched on a learned potential that was corrected to each member's first method, and were converged in every semilocal one, while any hybrid's values are single points. A barrier for hopping is the highest saddle on the lowest route that was found from the adatom's lowest site to a copy of it, less that site's energy. On flat faces, mostly of metals, r²SCAN+rVV10's barriers have a median error of 26% against 87 measurements, which misses our mark of 20%. No strained, capped, alloyed or partly covered metal was among them."}], "members": [{"member": "none", "note": "Its own record lists a doubt.", "r²SCAN+rVV10": 0.125, "PBEsol": 0.128, "RPBE": 0.101}, {"member": "1 Al layer", "r²SCAN+rVV10": 0.081, "PBEsol": 0.074, "RPBE": 0.086}, {"member": "2 Al layers", "note": "Its own record lists a doubt.", "r²SCAN+rVV10": 0.018, "PBEsol": 0.004, "RPBE": 0.022}, {"member": "1 Co layer", "note": "Its own record lists a doubt.", "PBEsol": 0.096, "r²SCAN+rVV10": 0.1, "RPBE": 0.078}, {"member": "1 Ni layer", "note": "Its own record lists a doubt.", "PBEsol": 0.073, "r²SCAN+rVV10": 0.082, "RPBE": 0.072}, {"member": "2 Ni layers", "note": "Its own record lists a doubt, and the adatom is only metastable on the surface.", "PBEsol": 0.338, "r²SCAN+rVV10": 0.194, "RPBE": 0.09}, {"member": "1 Cu layer", "r²SCAN+rVV10": 0.085, "PBEsol": 0.088, "RPBE": 0.08}, {"member": "2 Cu layers", "r²SCAN+rVV10": 0.036, "PBEsol": 0.04, "RPBE": 0.054}, {"member": "1 Mo layer", "r²SCAN+rVV10": 0.078, "PBEsol": 0.09, "RPBE": 0.078}, {"member": "1 Rh layer", "r²SCAN+rVV10": 0.105, "PBEsol": 0.108, "RPBE": 0.086}, {"member": "2 Rh layers", "note": "Its own record lists a doubt.", "PBEsol": 0.116, "r²SCAN+rVV10": 0.118, "RPBE": 0.099}, {"member": "1 Pd layer", "r²SCAN+rVV10": 0.099, "PBEsol": 0.102, "RPBE": 0.08}, {"member": "2 Pd layers", "r²SCAN+rVV10": 0.109, "PBEsol": 0.112, "RPBE": 0.09}, {"member": "1 Ag layer", "r²SCAN+rVV10": 0.06, "PBEsol": 0.071, "RPBE": 0.03}, {"member": "1 W layer", "r²SCAN+rVV10": 0.088, "PBEsol": 0.1, "RPBE": 0.091}, {"member": "1 Re layer", "r²SCAN+rVV10": 0.138, "PBEsol": 0.14, "RPBE": 0.118}, {"member": "2 Re layers", "r²SCAN+rVV10": 0.153, "PBEsol": 0.156, "RPBE": 0.131}, {"member": "1 Ir layer", "r²SCAN+rVV10": 0.135, "PBEsol": 0.136, "RPBE": 0.111}, {"member": "2 Ir layers", "note": "Its own record lists a doubt.", "r²SCAN+rVV10": 0.16, "PBEsol": 0.157, "RPBE": 0.133}, {"member": "1 Pt layer", "r²SCAN+rVV10": 0.141, "PBEsol": 0.14, "RPBE": 0.115}, {"member": "2 Pt layers", "r²SCAN+rVV10": 0.164, "PBEsol": 0.162, "RPBE": 0.136}, {"member": "1 Au layer", "r²SCAN+rVV10": 0.093, "PBEsol": 0.104, "RPBE": 0.047}, {"member": "2 Au layers", "note": "Its own record lists a doubt, and the adatom is only metastable on the surface.", "r²SCAN+rVV10": 0.09, "PBEsol": 0.076, "RPBE": 0.189}], "agreement": {"margin": 0.02, "all methods": {"on_each_member's_sign": {"agree": 22, "disagree": 0, "too_close_to_tell": 1}, "on_each_pair's_order": {"agree": 129, "disagree": 23, "too_close_to_tell": 101}}, "PBEsol against r²SCAN+rVV10": {"on_each_member's_sign": {"agree": 22, "disagree": 0, "too_close_to_tell": 1}, "on_each_pair's_order": {"agree": 173, "disagree": 0, "too_close_to_tell": 80}, "mean_difference": 0.00691, "mean_absolute_difference_as_percent_of_the_mean_size": 11.1, "mean_absolute_difference_in_changes_between_members_as_percent_of_their_mean_size": 42.4}, "RPBE against r²SCAN+rVV10": {"on_each_member's_sign": {"agree": 22, "disagree": 0, "too_close_to_tell": 1}, "on_each_pair's_order": {"agree": 134, "disagree": 16, "too_close_to_tell": 103}, "mean_difference": -0.0146, "mean_absolute_difference_as_percent_of_the_mean_size": 24.2, "mean_absolute_difference_in_changes_between_members_as_percent_of_their_mean_size": 66.4}}}, {"quantity": "adsorption energy, in eV", "methods_and_checks": ["Plane-wave PAW in the DFT code. Sites and paths were searched on a learned potential that was corrected to each member's first method, and were converged in every semilocal one, while any hybrid's values are single points. An adsorption energy is from the clean slab and the free atom, and is negative where the atom binds. Against 26 measured adsorption energies of metal atoms, nearly all on metals, r²SCAN+rVV10's median error is 26% (0.53 eV; always guessing the measured median gives 15%), and it binds too strongly in 21. That misses our mark of 10%."], "members": [{"member": "none", "note": "Its own record lists a doubt.", "r²SCAN+rVV10": -3.644, "PBEsol": -3.622, "RPBE": -2.788}, {"member": "1 Al layer", "r²SCAN+rVV10": -3.092, "PBEsol": -3.107, "RPBE": -2.44}, {"member": "2 Al layers", "note": "Its own record lists a doubt.", "r²SCAN+rVV10": -2.737, "PBEsol": -2.768, "RPBE": -2.092}, {"member": "1 Co layer", "note": "Its own record lists a doubt.", "PBEsol": -3.481, "r²SCAN+rVV10": -3.479, "RPBE": -2.603}, {"member": "1 Ni layer", "note": "Its own record lists a doubt.", "PBEsol": -3.411, "r²SCAN+rVV10": -3.36, "RPBE": -2.573}, {"member": "2 Ni layers", "note": "Its own record lists a doubt, and the adatom is only metastable on the surface.", "PBEsol": -3.757, "r²SCAN+rVV10": -3.45, "RPBE": -2.616}, {"member": "1 Cu layer", "r²SCAN+rVV10": -3.252, "PBEsol": -3.189, "RPBE": -2.376}, {"member": "2 Cu layers", "r²SCAN+rVV10": -3.109, "PBEsol": -3.062, "RPBE": -2.268}, {"member": "1 Mo layer", "r²SCAN+rVV10": -3.913, "PBEsol": -3.872, "RPBE": -3.074}, {"member": "2 Mo layers", "note": "Its own record lists a doubt.", "r²SCAN+rVV10": -3.821, "PBEsol": -3.758, "RPBE": -2.981}, {"member": "1 Rh layer", "r²SCAN+rVV10": -3.406, "PBEsol": -3.387, "RPBE": -2.549}, {"member": "2 Rh layers", "note": "Its own record lists a doubt.", "PBEsol": -3.48, "r²SCAN+rVV10": -3.502, "RPBE": -2.629}, {"member": "1 Pd layer", "r²SCAN+rVV10": -3.133, "PBEsol": -3.087, "RPBE": -2.248}, {"member": "2 Pd layers", "r²SCAN+rVV10": -3.261, "PBEsol": -3.197, "RPBE": -2.366}, {"member": "1 Ag layer", "r²SCAN+rVV10": -2.833, "PBEsol": -2.781, "RPBE": -1.994}, {"member": "2 Ag layers", "note": "Its own record lists a doubt, and the adatom is only metastable on the surface. In RPBE its slab has a lower, reconstructed top layer, from which any adsorption energy counts.", "r²SCAN+rVV10": -2.804, "PBEsol": -2.713, "RPBE": -2.32}, {"member": "1 W layer", "r²SCAN+rVV10": -4.122, "PBEsol": -4.085, "RPBE": -3.269}, {"member": "2 W layers", "note": "Its own record lists a doubt.", "r²SCAN+rVV10": -3.995, "PBEsol": -3.911, "RPBE": -3.158}, {"member": "1 Re layer", "r²SCAN+rVV10": -3.882, "PBEsol": -3.847, "RPBE": -3.047}, {"member": "2 Re layers", "r²SCAN+rVV10": -3.73, "PBEsol": -3.699, "RPBE": -2.9}, {"member": "1 Ir layer", "r²SCAN+rVV10": -3.567, "PBEsol": -3.504, "RPBE": -2.694}, {"member": "2 Ir layers", "note": "Its own record lists a doubt.", "r²SCAN+rVV10": -3.788, "PBEsol": -3.67, "RPBE": -2.858}, {"member": "1 Pt layer", "r²SCAN+rVV10": -3.377, "PBEsol": -3.276, "RPBE": -2.457}, {"member": "2 Pt layers", "r²SCAN+rVV10": -3.615, "PBEsol": -3.495, "RPBE": -2.679}, {"member": "1 Au layer", "r²SCAN+rVV10": -2.843, "PBEsol": -2.782, "RPBE": -1.972}, {"member": "2 Au layers", "note": "Its own record lists a doubt, and the adatom is only metastable on the surface.", "r²SCAN+rVV10": -2.893, "PBEsol": -2.788, "RPBE": -2.348}], "agreement": {"margin": 0.02, "all methods": {"on_each_member's_sign": {"agree": 26, "disagree": 0}, "on_each_pair's_order": {"agree": 289, "disagree": 21, "too_close_to_tell": 15}}, "PBEsol against r²SCAN+rVV10": {"on_each_member's_sign": {"agree": 26, "disagree": 0}, "on_each_pair's_order": {"agree": 300, "disagree": 10, "too_close_to_tell": 15}, "mean_difference": 0.0338, "mean_absolute_difference_as_percent_of_the_mean_size": 1.9, "mean_absolute_difference_in_changes_between_members_as_percent_of_their_mean_size": 15.8}, "RPBE against r²SCAN+rVV10": {"on_each_member's_sign": {"agree": 26, "disagree": 0}, "on_each_pair's_order": {"agree": 302, "disagree": 13, "too_close_to_tell": 10}, "mean_difference": 0.82, "mean_absolute_difference_as_percent_of_the_mean_size": 24.0, "mean_absolute_difference_in_changes_between_members_as_percent_of_their_mean_size": 22.9}}}, {"quantity": "barrier for exchange with a surface atom, in eV", "methods_and_checks": ["Plane-wave PAW in the DFT code. Sites and paths were searched on a learned potential that was corrected to each member's first method, and were converged in every semilocal one, while any hybrid's values are single points. In an exchange the adatom takes a surface atom's place, and that atom becomes the adatom. On flat faces, mostly of metals, r²SCAN+rVV10's barriers have a median error of 26% against 87 measurements, which misses our mark of 20%. No strained, capped, alloyed or partly covered metal was among them."], "members": [{"member": "1 Co layer", "note": "Its own record lists a doubt.", "r²SCAN+rVV10": 0.516}, {"member": "1 Ni layer", "note": "Its own record lists a doubt.", "PBEsol": 0.623, "r²SCAN+rVV10": 0.555, "RPBE": 0.869}, {"member": "2 Ni layers", "note": "Its own record lists a doubt, and the adatom is only metastable on the surface.", "PBEsol": 0.161, "r²SCAN+rVV10": 0.19, "RPBE": 0.248}, {"member": "2 Cu layers", "r²SCAN+rVV10": 0.407, "PBEsol": 0.452, "RPBE": 0.808}, {"member": "2 Au layers", "note": "Its own record lists a doubt, and the adatom is only metastable on the surface.", "RPBE": 0.678}], "agreement": {"margin": 0.02, "all methods": {"on_each_member's_sign": {"agree": 3, "disagree": 0}, "on_each_pair's_order": {"agree": 3, "disagree": 0}}, "RPBE against r²SCAN+rVV10": {"on_each_member's_sign": {"agree": 3, "disagree": 0}, "on_each_pair's_order": {"agree": 3, "disagree": 0}, "mean_difference": 0.258, "mean_absolute_difference_as_percent_of_the_mean_size": 67.1, "mean_absolute_difference_in_changes_between_members_as_percent_of_their_mean_size": 94.0}, "PBEsol against r²SCAN+rVV10": {"on_each_member's_sign": {"agree": 3, "disagree": 0}, "on_each_pair's_order": {"agree": 3, "disagree": 0}, "mean_difference": 0.028, "mean_absolute_difference_as_percent_of_the_mean_size": 12.3, "mean_absolute_difference_in_changes_between_members_as_percent_of_their_mean_size": 26.6}}}]}